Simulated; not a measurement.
{"material": "amorphous Y₁O₀.₉₁N₀.₃₉ on monolayer MoS₂", "family": "amorphous insulators on monolayer channels", "design": {"channel": "MoS2", "host": "Y", "guest": null, "share": 0.5, "nitrogen": 0.3}, "what": "band alignment of amorphous Y₁O₀.₉₁N₀.₃₉ and monolayer MoS₂, as the mean of 7 stacks", "method": "A stack is periodic, with one perfect trigonal prismatic sheet of 12 formula units between the two faces of a film of the insulator. The film was melted and quenched alone by the learned potential PET-MAD, with every mass set to 25 u, and four hydrogens on each face, which extra anions balance (two H₂O in an oxide). Restraints kept it within 21 Å, the anions apart, and each hydrogen on an anion near its face. That potential, with D3's dispersion, laid the sheet on the film and set the stack's height. Then r²SCAN+rVV10 relaxed its atoms for up to about eight steps at Γ, and r²SCAN at one other k-point lined up the sheet and the film's middle by the potentials at their atoms. The insulator's edges are medians over 4 cells of the glass alone, which PET-MAD quenched and r²SCAN relaxed. They are from PBE0 with 1/ε∞ of exact exchange, in one snapshot of PET-MAD's zero-point and 300 K vibrations. The sheet is cut from the 2H crystal, as r²SCAN+rVV10 relaxes that. Its edges are the free sheet's in HSE06, each moved as spin–orbit coupling moves r²SCAN's. The code is our DFT code, but for the crystal, the spin–orbit shifts and the glass's ε∞, which are VASP's. VASP is version 6.6.1, in our patched build r9 for the channel, and its unpatched build for the permittivity. Stacks and cells of the glass are tested by their structures, with limits of our own, and those that fail are left out of the means. A stack fails if its film flew apart in the melt, if its film is polarised, if it holds a molecule of N₂, or if it partly crystallised. A cell of the glass fails for either of the last two reasons, and also counts as partly crystallised if neighbouring cations' bond-order vectors q₆ overlap by over 0.5 on average. One with a bond between two anions is also run in r²SCAN on 2×2×2 k-points, and fails unless it has a gap of at least 0.5 eV there. Any that fail several tests are counted under only one. The method's own check against measurements was made without these tests. A film counts as polarised if its ions' formal charges, such as −2 for O, add up to a dipole of over 15 e Å, or if its potential varies by over 1 eV with depth. That potential is r²SCAN's at the atoms, less the bulk glass's, averaged over each of six layers 3 Å deep, and without the part that the two surfaces share in the median of this design's films. The optical permittivity is from r²SCAN in VASP.", "check_against_measurements": {"summary": "This method failed its check, against 20 barriers for holes by photoemission on MoS₂ and WS₂ of one or more layers. A change of insulator was 1.31 eV off (root mean square), where 0.5 was allowed and predicting no change gives 1.28. The values were 1.0 eV off, and the worst, one each of TiO₂ and ZnO, 2.5 eV. Three changes of channel on silica were 0.95 eV off, against 0.57. Six conduction edges by internal photoemission were from 0.4 eV too low to 1.4 eV too high. These figures are from before hydrogen was tethered to the anions in the melt. The channel's gap, which the barrier for electrons subtracts, is unchecked, as are the density, the permittivity and the bonds.", "properties": {}}, "caveats": ["A stack has a gap if r²SCAN gives it over 0.3 eV at its one k-point. The others are averaged in, and the mean is unsound if they are the majority.", "By our own rule, a cell is partly crystallised if its cations' strongest Bragg peak is over half a perfect crystal's. Glassy ones have 0.15 to 0.4 of it, and some lie between.", "The hybrid's gaps of these glasses can miss those of real films by about 2 eV either way. Silica's is 9.9 eV against a measured 8.9 (Afanas'ev and Stesmans, 2000).", "The quick quench leaves defects in some films, such as molecules of water, or silicon with under four anions."], "caution": "Some of these results are doubtful; see the notes after them.", "percent_of_stacks_with_a_gap": null, "channel_gap_ev": 2.088, "values": {"electron_barrier_ev": null, "hole_barrier_ev": null, "insulator_gap_ev": 3.309, "density_g_cm3": 4.755, "optical_permittivity": 4.536}, "standard_errors_of_sampling": {"electron_barrier_ev": null, "hole_barrier_ev": null, "insulator_gap_ev": 0.083, "density_g_cm3": 0.049, "optical_permittivity": 0.051}, "standard_deviation_between_stacks_ev": null, "with_the_glass_edges_from": {"r2scan": {"electron_barrier_ev": null, "hole_barrier_ev": null}, "hse06": {"electron_barrier_ev": null, "hole_barrier_ev": null}, "dielectric_dependent_pbe0_at_rest": {"electron_barrier_ev": null, "hole_barrier_ev": null}}, "tests_of_the_structures": {"stacks": {"calculated": 16, "passed": 7, "partly_crystallised": 8, "polarised": 1}, "cells_of_the_glass": {"calculated": 6, "passed": 4, "partly_crystallised": 2}}, "estimate_for_four_sheets": {"how": "No such stack was calculated. Four free sheets' edges are placed by the potentials at their outermost sheet's atoms, in the monolayer's line-up. They are from a 6×6 k-mesh, which can widen the gap by about 0.1 eV.", "electron_barrier_ev": null, "hole_barrier_ev": null, "channel_gap_ev": 1.541}, "definitions": "The barrier for holes is the channel's valence edge less the insulator's, and that for electrons is the insulator's conduction edge less the channel's. By our own rule, the glass's valence edge passes over one filled level for every 20 anions, which in oxides usually puts it 0.2 to 0.7 eV under the highest, and with nitrogen can put it further. Its conduction edge passes over up to as many empty levels that are spread over fewer than ten atoms.", "notes_on_the_results": {"caveats": ["The barriers rest on the dipoles of the film's faces, which the potential and the assumed amount of hydrogen set, and the standard errors leave that out. The potential feels no long-range field, and nothing keeps a film unpolarised. So a stack's barriers are for the film's middle, between faces whose own can differ by up to 1 eV in the stacks that count. An insulator that is grown on a sheet may meet it quite differently, and its screening of the sheet's gap isn't included."], "why_null": "Most of this design's stacks have no gap, so charge can cross their interfaces and pin the line-up. The mean barriers are left null, as are those of each stack with no gap. Values of percent_of_stacks_with_a_gap, electron_barrier_ev, hole_barrier_ev and standard_deviation_between_stacks_ev that aren't known to be sound are left out."}, "run_times": ["r²SCAN and HSE06 on the channel in our DFT code, 2 runs (3 to 12 atoms): 8 to 30 s each on 16 vCPUs (AMD EPYC, Intel Xeon).", "melt, quench and vibrations of the glass with PET-MAD, 6 runs (99 atoms): 997 to 1,136 s each on 4 vCPUs (Intel Xeon).", "r²SCAN relaxation of the glass in our DFT code, 6 runs (99 atoms): 90 to 743 s each on 16 vCPUs (AMD EPYC).", "levels of the glass in our DFT code, once with HSE06 and twice with dielectric-dependent PBE0, 6 runs (99 atoms): 201 to 365 s each on 16 vCPUs (AMD EPYC).", "melt and quench of the film with PET-MAD, 16 runs (122 atoms): 657 to 1,640 s each on 4 vCPUs (AMD EPYC, Intel Xeon).", "relaxation of the sheet on the film with PET-MAD and D3, 16 runs (158 atoms): 178 to 999 s each on 4 vCPUs (AMD EPYC, Intel Xeon).", "r²SCAN+rVV10 relaxation of the stack in our DFT code, 16 runs (158 atoms): 54 to 138 s each on 16 vCPUs (AMD EPYC, Intel Xeon)."]}